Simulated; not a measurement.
{"formula": "Ba8Sn2Bi", "space_group": "C2/m", "property": "Mössbauer parameters", "of": {"nucleus": "119Sn"}, "method": {"name": "r²SCAN", "program": "dft", "known_error": "These runs use the DFT code's usual PAW data, as the ground state did."}, "notes": ["The parameters are for atoms at rest. Velocities are for the γ ray of 23.87 keV. The splitting has the sign of eQVzz, for the excited level's tabulated quadrupole moment Q of −132 mb (Stone, IAEA, INDC(NDS)-0833, 2021).", "The hyperfine field rests on the calculated magnetic order, leaves out its orbital and dipolar parts, and isn't given as a value. At Sb in Pd₂MnSb it was 15% too large (Phys. Rev. C 13, OSTI 7362589).", "The isomer shift is against CaSnO₃ or SnO₂, from the density at the nucleus by a straight line that is fitted to the measured shifts of 27 sites. How well it ranks similar crystals hasn't been tested.", "Spin–orbit coupling is left out, which can move the gradients at and beside Sn and Bi. In our tests it moved some heavy elements' by next to nothing, and Bi's in Bi₂Se₃ by over half.", "The gradients are those of the magnetic state, whose order, uneven filling of the orbitals or slight distortion can give a site a gradient or an asymmetry that the structure's symmetry forbids."], "caution": "The crystal's structure or ground state is in some doubt; see the notes after the results.", "structure": {"cell": {"a": 23.699, "b": 5.74, "c": 8.127, "beta": 104.76}, "sites": [["Ba", "4i", 0.0944, 0, 0.4426], ["Ba", "4i", 0.1672, 0, 0.9903], ["Ba", "4i", 0.2765, 0, 0.6665], ["Ba", "4i", 0.4618, 0, 0.2003], ["Sn", "4i", 0.3184, 0, 0.2683], ["Bi", "2a", 0, 0, 0]], "relaxed_in": "r²SCAN", "starting_structure": "a calculated one from the Alexandria database"}, "values": {"sites": {"Sn": {"isomer_shift_mm_per_s": 1.92, "quadrupole_splitting_mm_per_s": -0.48, "Vzz_1e21_V_per_m2": 5.74, "asymmetry": 0.14, "Vzz_axis": "at 84° to its shortest bond (to Ba)", "contact_hyperfine_field_T": null}}}, "ground_state": {"method": "r²SCAN", "program": "dft", "energy_above_hull_meV_per_atom": null, "magnetic_order": "antiferromagnetic"}, "notes_on_the_results": {"notes": ["At Sn the calculation gives a contact hyperfine field of size 1.5 T.", "By Löwdin's projections in the DFT code, Sn's valence shell holds 1.41 s and 3.25 p electrons, of which the p orbital along the axis of Vzz holds 1.07 electrons, and the two across it 1.09 each on average. These counts move charge from anions to cations, so they compare only between sites with like neighbours, and to about 0.03 electron. In our tests an imbalance of under 0.2 electron followed the gradient poorly. In a few test crystals an s electron was worth about +3.6 mm/s of shift, and a p electron −0.4.", "The remaining notes are on the crystal's structure and ground state.", "DFT often gives a metal weak moments that the real one lacks, so this one's may not be real.", "We don't give the energy above the hull, which is in doubt."]}, "run_times": {"this_property": ["r²SCAN single point with electric field gradients (22 atoms, 225 k-points, spin-polarised): 2.1 min on 16 vCPUs (Intel Xeon).", "r²SCAN single point with electric field gradients on a coarser k-mesh as a check (22 atoms, 108 k-points, spin-polarised): 1.9 min on 16 vCPUs (Intel Xeon).", "r²SCAN single point, 2 runs (22 atoms, 108 k-points, spin-polarised): 2.3 to 9.4 min each on 16 vCPUs (AMD EPYC).", "Together these used 4.2 vCPU-hours."]}}